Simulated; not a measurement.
{"material": "amorphous Si₉₃La₇ oxide", "family": "silicate glasses and oxynitrides", "design": {"base": "Si", "second": "La", "second_percent": 7, "third": null, "third_percent": 0, "fourth": null, "fourth_percent": 0, "nitrogen": 0}, "nominal_atomic_percent": {"La": 2.36, "O": 66.27, "Si": 31.37}, "method": "The learned potential PET-MAD-S 1.6 cooled 6 melts of about 100 atoms (starting temperature 4100 to 4500 K) at 91 to 99 K/ps, with its pressure corrected to DFT's, to 45% of their starting temperature, and then to 300 K in a few ps. r²SCAN+rVV10 then relaxed each glass's atoms and volume at 0 K. Springs kept the hot anions from pairing. So fast a quench leaves more disorder than a real glass has, and the composition may really crystallise or unmix. VASP then calculated the cells in r²SCAN+rVV10 at one k-point, without spin. A cell counts as relaxed if no force is over 0.15 eV/Å. A learned potential proposes how the ions follow a strain or a field, and directions in which it slides are pinned. That can leave one cell's modulus a fifth too high. The moduli are Voigt's averages, an upper bound. Neighbours are counted within 1.32 times the cation's usual distance to its three nearest anions, and their means are over the cations. The mean bond length averages each kind of bond's median. The formation energy is from the elements' crystals and molecules, whose runs had their own cutoff and k-meshes, with no correction. ε∞ and the Born charges are plain r²SCAN's. The spectrum is VASP's r²SCAN+U, with a U of 3 eV on La's 4f shell, in Dudarev's form. It is of independent electrons on a 2×2×2 mesh, with the empty bands raised by HSE06's shift from r²SCAN+U's levels. Tauc's line is fitted where α is 30,000 to 200,000 per cm, and no gap is given where it ends well below the cells' lowest transitions. The index is at 633 nm, from ε∞ in a finite field, with that spectrum's dispersion.", "check_against_measurements": {"summary": "Against measurements on dense films and bulk glasses of oxides and oxynitrides, this method's mean error, and its root-mean-square error in a change, were: density 1% low and 5% (45 cases); Young's modulus 18% low and 21% (29 cases); index 1% high and 3% (34 cases); dielectric constant κ 3% low and 37% (76 cases); Tauc gap 13% low and 23% (31 cases, and 1 with no value). Over amorphous materials of all sorts, they were 1% high and 2% for 50 bond lengths, and 1% high and 13% for 53 coordination numbers. No formation energy or thermal conductivity was compared. Those cases had no U on La, so the Tauc gap and the index with it haven't been compared with measurements.", "properties": {"density": {"bar": "met", "least_change_taken_as_resolved": "12%"}, "Young's modulus": {"bar": "missed, with an error in a change of 21% (23% among films), against a bar of 11% and 64% for predicting no change", "least_change_taken_as_resolved": "26%"}, "refractive index": {"bar": "missed, with an error in a change of 4.1% among films, against a bar of 3.5% and 19% for predicting no change", "least_change_taken_as_resolved": "7%"}, "dielectric constant κ": {"bar": "missed, with an error in a change of 37% (45% among films), against a bar of 15% and 90% for predicting no change", "least_change_taken_as_resolved": "45%"}, "Tauc gap": {"bar": "missed, with an error in a change of 23%, against a bar of 9% and 39% for predicting no change", "least_change_taken_as_resolved": "26%"}, "mean bond length": {"bar": "missed, with an error in a change of 2.7% among films, against a bar of 2% and 22% for predicting no change", "least_change_taken_as_resolved": "4%"}, "mean coordination number": {"bar": "missed, with an error in a change of 13% (15% among films), against a bar of 10% and 69% for predicting no change", "least_change_taken_as_resolved": "17%"}}}, "density_g_per_cm3": {"mean": 2.483, "standard_error": 0.08, "cells": 6}, "youngs_modulus_gpa": {"mean": 65.505, "standard_error": 2.292, "cells": 6}, "refractive_index": {"mean": 1.494, "standard_error": 0.023, "cells": 4}, "static_dielectric_constant": {"mean": 5.316, "standard_error": 0.956, "cells": 4}, "tauc_gap_ev": {"mean": 6.775, "standard_error": 0.132, "cells": 4}, "mean_coordination": {"mean": 4.104, "standard_error": 0.033, "cells": 6}, "mean_bond_length_angstrom": {"mean": 1.695, "standard_error": 0.019, "cells": 6}, "formation_energy_ev_per_atom": {"mean": -3.018, "standard_error": 0.011, "cells": 6}, "reuss_lower_bound_on_youngs_modulus_gpa": 59.31, "neighbours": {"La": {"O": {"number": 5.429, "median_distance_angstrom": 2.431}}, "O": {"La": {"number": 0.191, "median_distance_angstrom": 2.431}, "Si": {"number": 1.897, "median_distance_angstrom": 1.62}}, "Si": {"O": {"number": 4.005, "median_distance_angstrom": 1.62}}}, "spectrum": {"note": "Near and below the gap it includes the defect states that so fast a quench leaves.", "photon_energy_ev": [5.8, 6.3, 6.8, 7.3, 7.8, 8.3, 8.8, 9.3, 9.8], "epsilon_2": [0.0, 0.002, 0.024, 0.073, 0.193, 0.403, 0.666, 0.804, 1.042]}, "notes_on_the_results": {"remarks": ["HSE06's highest filled and lowest empty levels at Γ, which may be a defect's, lie 6.57, 6.09, 6.53, 5.96 eV apart in the cells. It puts the six levels on each side of the gap 1.17 eV further apart, on average, than r²SCAN+U does.", "Tauc's line is fitted to the cells' mean r²SCAN+U spectrum of independent electrons, raised by that much, where α is 30,000 to 200,000 cm⁻¹. α first reaches 10,000 cm⁻¹ at 7.10 eV and 100,000 cm⁻¹ at 8.35 eV.", "The cells' own indices are 1.454, 1.480, 1.481, 1.557, and those cells' mean density is 2.480 g/cm³."]}, "run_times": ["melt and quench on the learned potential PET-MAD-S 1.6, 6 runs (98 to 101 atoms): 2,945 to 5,083 s each on 4 vCPUs (AMD EPYC, Intel Xeon).", "r²SCAN+rVV10 relaxation in VASP, 6 runs (98 to 101 atoms): 247 to 1,398 s each on 16 vCPUs (AMD EPYC, Intel Xeon).", "r²SCAN response to a field in VASP, 4 runs (98 to 101 atoms): 908 to 2,475 s each on 16 vCPUs (AMD EPYC, Intel Xeon).", "r²SCAN+rVV10 force constants in VASP, 4 runs (98 to 101 atoms): 487 to 1,008 s each on 16 vCPUs (AMD EPYC, Intel Xeon).", "r²SCAN+rVV10 elastic constants in VASP, 6 runs (98 to 101 atoms): 761 to 1,319 s each on 16 vCPUs (AMD EPYC, Intel Xeon).", "HSE06 levels in VASP, 4 runs (98 to 101 atoms): 157 to 538 s each on 16 vCPUs (AMD EPYC, Intel Xeon).", "r²SCAN+U levels in VASP, 4 runs (98 to 101 atoms): 127 to 235 s each on 4 vCPUs (AMD EPYC).", "r²SCAN+U optical spectrum in VASP, 4 runs (98 to 101 atoms): 412 to 679 s each on 16 vCPUs (AMD EPYC, Intel Xeon)."]}